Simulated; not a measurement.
{"title": "Selective deposition: Ru(tmm)(CO)₃ [tricarbonyl(trimethylenemethane)ruthenium] on a layer of the inhibitor SiMe₃(NMe₂) [(dimethylamino)trimethylsilane] on bare W(110)", "layer": {"each_molecule_binds_by": "SiMe₃(NMe₂) → SiC₅H₁₄N* + ½ H₂", "molecules_in_the_full_cell": 3, "molecules_per_nm2": 2.0, "note": "The layer is taken as given here, whether or not it would form and last at a process's temperature."}, "notation": "A star marks what is bound to the surface, and an inhibitor's group is written as its formula in square brackets.", "series": [{"series": "Selective deposition: Ru(tmm)(CO)₃ [tricarbonyl(trimethylenemethane)ruthenium] on a layer of SiMe₃(NMe₂) [(dimethylamino)trimethylsilane] on each surface", "what_changes": "the surface"}, {"series": "Selective deposition: each precursor on a layer of SiMe₃(NMe₂) [(dimethylamino)trimethylsilane] on bare W(110)", "what_changes": "the precursor"}, {"series": "Selective deposition: Ru(tmm)(CO)₃ [tricarbonyl(trimethylenemethane)ruthenium] on a layer of each inhibitor on bare W(110)", "what_changes": "the inhibitor"}], "method": {"slab": "The slab was cut from the bulk crystal, with 4 atomic layers. The lowest 2 are held at the bulk's places. Its pattern was then repeated in a wider cell. Learned potentials proposed the layer's packing. For this record DFT relaxed all but the 42 held atoms of the slab's 147 (W₈₄Si₃C₁₅H₄₂N₃), in a periodic cell of 12.94 by 12.94 Å at 118° (1.48 nm²) that is 30 Å high. Those atoms and that height are the full layer's.", "dft": "Plane-wave PAW DFT, with a cutoff of 540 eV (around which the plane waves fade out), a 2×2 mesh of k-points shifted from Γ by 0.5 and 0.5 of a step, Gaussian smearing of 0.2 eV and a dipole correction. Each gas is one molecule in a box, at the same cutoff. Structures were converged on r²SCAN+rVV10's own forces, to 0.05 eV/Å, or at worst 0.1, unless a doubt says otherwise, by our optimiser, in which a learned potential only chooses the next point. Each energy is then a single point with a search for lower electronic states, magnetic ones included. The values in optB88-vdW and rev-vdW-DF2 are such single points on r²SCAN+rVV10's structures, and not those methods' own minima or saddles.", "search": "The structures were proposed by the potential PET-MAD (PET-MAD-S 1.6, learned from r²SCAN without spin), with D3(BJ) added. For binding, the whole precursor was dropped on the layer from up to 32 starts, and the lowest were briefly annealed with the layer. A reaction's own start counts as bound too, unless the potential's way in to it has a hump that would hinder it. A lower start behind such a hump is noted, or listed as a reaction if it binds by over 1.8 eV. Each search's energies count from the lowest, in DFT, of a few forms of the layer alone, among them any lower one that it had itself made. These reactions were searched, unless a note says otherwise: the sort that is fastest on the clean face and up to two others, at the roomiest places that the layer leaves, and the likeliest of a few sorts of attack on the inhibitor. For each, the precursor was lowered into the layer from up to 32 starts, held with its bonds half made, and annealed. The lowest structures were climbed to saddles, or scanned along those bonds. Where the top was low, the precursor was also drawn back out by stages, to look for a higher point on its way in. DFT then converged the best path's top and its products, but didn't follow the path between them. A saddle has a negative curvature in DFT along the reacting bonds, and may have soft unstable motions besides. Where none was reached, the top is a structure that springs held, without the springs' energy, which can lie above or below the true saddle. Where the way in has a top too, the values are for the one whose free energy at 500 K is estimated to be higher, and each rate takes whichever is higher by its own method and temperature. A second learned potential also annealed some of the best structures, and its structure is used where DFT found that clearly lower. A lower pose or path, or another reaction altogether, may exist.", "states": "All of these are r²SCAN+rVV10's, unless a key names another method. An atom's number is its place in the cell, and a bonded neighbour is any atom within about 1.3 times the sum of the covalent radii, which at a saddle can be a mere contact. Energies count from the surface before the step, with any arriving gas far away. The dipole is the whole cell's, and is positive where its positive end is on top. The room above a site is the mean distance to the inhibitors' nearest heavy atom from points 1.5, 3 and 4.5 Å above it, each counted up to 6 Å. Positions are those of the precursor and the atoms that hold it, with the vacuum along +z.", "rates": "Rates are by transition-state theory, from each named method's energies on r²SCAN+rVV10's structures, with a value for each temperature. The spread is the range of the methods' logarithms. rev-vdW-DF2 and optB88-vdW are close kin, so their agreement shows little. Gases are ideal, with their translation, rigid rotation, symmetry number and spin. Estimated vibrations come from a rule of ours, which turns a gas's rigid motions into soft vibrations and is fitted to calculated ones, so their prefactors are only typical ones. On 919 calculated states, most of them outside that fit, it misses the free energy's thermal part by 12% on average (about 13-fold in a rate at 280 °C), and by far more with bulky ligands, so it's shifted to match a like calculated state where there is one. For a bulky precursor that is bonded or reacting on an insulator's layer, that shift instead comes from fits of ours to how tightly its structure is held, made on about 4,000 calculated states. With each face left out in turn, they miss those states' thermal part by 5% on average (about threefold in a rate at 250 °C). They're less sure in the most crowded states, and at a top that is no saddle. On a conductor's layer the same fits are used, and are less sure, since they were made on insulators. They're corrected there by half of their mean miss on the clean face, for that precursor or else for others. Every site is taken to cover 0.2 nm², to match the calculated one, to ignore its neighbours and to trap each molecule that strikes it while it's empty. Desorption follows from that by detailed balance. “At once” marks a constant over kT/h, about 10¹³ s⁻¹, where this theory fails and no spread is given. A reaction's rate is how fast an unreacted site is converted for good, if that were its only reaction. A product can fall back until its by-product leaves, or until a further step uses it up, which is assumed to take a second. Only the time that a site spends unreacted is counted, unless a reaction's note says otherwise, so a rate can exceed that step's. A reaction with no barrier, whose product lies below the bound molecule, is taken straight from the gas, with no wait as that molecule, so its rate is an upper limit. An H atom that splits off an arriving molecule on a metal is assumed not to return. The rate includes the wait for a molecule, so it can't exceed the collisions, and methods that all reach that limit may still differ on the barrier. Tunnelling, other conformers and a weakly bound molecule's free gliding are left out, so the spread isn't the whole error. These are single steps on an ideal face, and not rates of growth. An unbonded top on the way in has a loose molecule's estimate, plus 0.14 eV at 500 K, which is the mean excess of six such tops' own vibrations on oxides."}, "known_errors": ["This method's transition states missed our check against measurements: r²SCAN+rVV10 put 18 of 19, mostly of small molecules on silicon and metals, lower against the gas than experiments do, and was off by 0.38 eV on average (76% of their mean size, or 3.7 decades in a rate at 250 °C), and rev-vdW-DF2 by 0.30 eV (59%). A second check judged r²SCAN+rVV10's mean errors by pass marks that we fixed beforehand. Its measurements are mostly of small molecules, and its desorptions mostly of weakly bound ones, near 200 K. The 55 free-energy barriers to desorption from metals were 22% off, mostly too high, which passes, but is no better than guessing one value for all (rev-vdW-DF2 was 30% off, mostly too low, and misses). Without Au and Ag r²SCAN+rVV10's error is 32%, which would miss. The 31 on bare oxides and graphite were 18% off, which passes (rev-vdW-DF2 was 29% off, and misses). The 20 prefactors of desorption were 1.5 decades off, mostly too high, which only just passes, but is no better than guessing one value for all. The 16 free-energy barriers to a first reaction on metals were 26% off, mostly too low, which misses (rev-vdW-DF2 was 26% off, mostly too low, and misses). The 14 free-energy barriers to a layer's decomposition on metals were 51% off, mostly too high, which misses, and is no better than guessing one value for all (rev-vdW-DF2 was 50% off, and misses). The worst was four times too high, in a perfect layer that left its fragments no free site, and 3 more layers gave no value. The 10 chances that a precursor reacts at a collision were 4.2 decades off, too high in 8, which misses, and is no better than guessing one value for all (rev-vdW-DF2 was 4.0 decades off, too high in 8, and misses). About half of those references are our estimates from the dose that saturates a face, whereas the calculation is for its best site. The 12 chances that H₂ or CH₄ reacts at a collision with a metal were 1.6 decades off, too high in 12, which passes (rev-vdW-DF2 was 1.0 decades off, too high in 10, and passes). The 43 full layers' densities were 27% off, which misses. On metals the outcome was right for 42 of 43 molecules that react on heating, and 18 of 27 that leave whole, which misses. Another 5 of its slowest cases hadn't ended. No rate was checked for a precursor of Mo, Ru or Hf, on a native oxide, or for any precursor on a layer.", "The layer is one packing in a small periodic cell, on an ideal slab, and a missing molecule repeats in every cell. A real layer has a range of gaps, and boundaries and dirt, and can spread aside to make room. A co-reactant can also change it, as by hydrolysing a silane's remaining ligands. So these numbers don't say whether a real film grows. No barrier in a layer has been checked against a measurement.", "Forty cases on layers were searched again, from another seed and with twice the effort. In r²SCAN+rVV10, 76 bound states moved by 0.06 eV on average (5% of the binding), and three were lower by 0.2 to 0.9 eV. 126 reactions' tops moved by 0.15 eV (13% of their mean distance from the gas's level): 12 were lower by 0.2 to 1.3 eV, and 14 higher by 0.2 to 1.0. So the fastest rate at 250 °C moved over a hundredfold on 17 of 75 faces. Both searches share their potentials and their rules for sites, and can miss the same path.", "Outside the rates, energies are electronic ones, extrapolated to no smearing, with no zero-point, thermal or entropy terms and no spin–orbit coupling. They hold for this slab and coverage, and the slab's size wasn't varied for this case.", "These are calculated steps on ideal slabs, and no forecast of whether or where a film grows, even where the methods agree. A rule that we built on such steps called 22 of 50 published cases of selective deposition rightly (44%), where always saying “no selectivity” gets 25."], "on_the_full_layer": {"the_layer_alone": {"room_above_the_roomiest_site_Å": 2.4, "work_function_eV": 2.84, "dipole_e_Å": 1.8}, "binding": {"value": {"quantity": "adsorption energy of the whole precursor, which is negative where it binds", "eV": {"r²SCAN+rVV10": -0.39, "optB88-vdW": -0.52, "rev-vdW-DF2": -0.29}, "agreement": "The slab's 3 methods with dispersion agree on the sign, and span 0.23 eV, or 59% of r²SCAN+rVV10's value."}, "held_by": "no bond or hydrogen bond, going by distances", "shortest_distances_Å": {"its C to an inhibitor's H": 2.61}, "height_of_its_Ru_above_the_undisturbed_layer's_highest_heavy_atom_Å": 1.8, "bader_charge_of_the_bound_molecule_e": -0.03, "notes_on_the_results": {"doubts": ["The whole precursor binds more strongly once it has entered between the inhibitors, which is listed as a reaction."]}}, "reactions": [{"sort": "scission of one of its C–H bonds", "equation": "Ru(tmm)(CO)₃ → C₇H₅O₃Ru* + H*, by C–H scission", "outcome": "DFT converged a saddle, which in the learned potential leads from the whole precursor to the products. On the way in between the inhibitors, the potential found no hump that lay above both its own top of the reaction and a level 1.1 eV under the gas.", "values": [{"quantity": "energy of the saddle, from the layer and the gas apart", "eV": {"r²SCAN+rVV10": 0.5, "optB88-vdW": 0.74, "rev-vdW-DF2": 0.79}, "agreement": "The slab's 3 methods with dispersion agree on the sign, and span 0.29 eV, or 58% of r²SCAN+rVV10's value."}, {"quantity": "barrier, from the bound precursor to the saddle", "eV": {"r²SCAN+rVV10": 0.9, "optB88-vdW": 1.26, "rev-vdW-DF2": 1.07}, "agreement": "The slab's 3 methods with dispersion span 0.36 eV, or 40% of r²SCAN+rVV10's value."}, {"quantity": "that top less the same reaction's on the clean face, each from its own reactants apart, in its own cell and at its own best site, which needn't be the same one", "eV": {"r²SCAN+rVV10": 6.28, "optB88-vdW": 5.33, "rev-vdW-DF2": 5.79}, "agreement": "The slab's 3 methods with dispersion agree on the sign, and span 0.95 eV, or 15% of r²SCAN+rVV10's value."}, {"quantity": "reaction energy with all the products on the surface, from the layer and the gas apart", "eV": {"r²SCAN+rVV10": -0.34, "optB88-vdW": -0.07, "rev-vdW-DF2": 0.01}, "agreement": "The slab's 3 methods with dispersion lie on both sides of zero, and span 0.35 eV, or 103% of r²SCAN+rVV10's value."}], "states": [{"state": "the reaction's top", "energy_eV": 0.5, "lengths_Å": {"C151–H156": 1.48, "H156–W65": 1.86, "C151–W82": 2.29}, "height_of_its_Ru_above_the_undisturbed_layer's_highest_heavy_atom_Å": 0.3, "bonded_neighbours_Å": {"W65": "H156 1.86, C151 2.19, 10 W at 2.71 to 3.19", "W82": "H155 1.97, C151 2.29, 10 W at 2.69 to 3.25", "C151": "H155 1.18, C150 1.44, W65 2.19, W82 2.29", "H156": "W65 1.86"}, "bader_charges_e": {"W65": 0.3, "W82": 0.16, "C151": -0.53, "H156": -0.13}, "work_function_eV": 3.99, "dipole_e_Å": 0.87}, {"state": "the products on the surface", "energy_eV": -0.34, "lengths_Å": {"C151–H156": 4.51, "H156–W65": 4.82, "C151–W82": 2.25}, "height_of_its_Ru_above_the_undisturbed_layer's_highest_heavy_atom_Å": 0.3, "bonded_neighbours_Å": {"W82": "H155 1.90, C151 2.25, 10 W at 2.70 to 3.25", "C151": "H155 1.20, C150 1.44, W65 2.14, W82 2.25", "H156": "W67 1.90, W66 1.98, W83 2.05"}, "bader_charges_e": {"W65": 0.35, "W82": 0.2, "C151": -0.64, "H156": -0.51}, "work_function_eV": 4.04, "dipole_e_Å": 0.83}]}, {"sort": "scission of its Ru–CO bond", "equation": "Ru(tmm)(CO)₃ → Ru(tmm)(CO)₂* + CO*"}, {"sort": "the whole precursor's entry between the inhibitors, to bind there", "equation": "Ru(tmm)(CO)₃ → Ru(tmm)(CO)₃*, between the inhibitors"}], "not_searched": ["No attack on the inhibitor was searched, since none of the usual sorts suits it and this precursor.", "The clean face's reaction Ru(tmm)(CO)₃ → Ru(CO)₃* + tmm* wasn't searched here."], "rates": {"celsius": [150, 250, 350], "gas_pressure_Pa": 10, "log10_collisions_with_a_site_per_second": [4.2, 4.2, 4.1], "the_whole_molecule": {"vibrations": "estimated", "entropy_of_adsorption_J_per_mol_K_at_250_C_and_1_bar": -184, "desorption": {"log10_rate_constant_per_second": {"r²SCAN+rVV10": ["at once", "at once", "at once"], "rev-vdW-DF2": ["at once", "at once", "at once"], "optB88-vdW": [12.7, "at once", "at once"]}}, "log10_share_of_sites_taken_if_it_did_not_react": {"r²SCAN+rVV10": [-10.0, -10.7, -11.2], "rev-vdW-DF2": [-11.3, -11.7, -12.0], "optB88-vdW": [-8.4, -9.4, -10.1], "spread": [2.9, 2.3, 1.9]}}, "reactions": [{"equation": "Ru(tmm)(CO)₃ → C₇H₅O₃Ru* + H*, by C–H scission", "note": "By r²SCAN+rVV10 at 150 °C its H could return within a second, so its rate holds only if that H is carried off.", "vibrations": "estimated", "over_its_transition_state_from_the_bound_molecule": {"log10_prefactor_per_second_at_250_C": 11.5, "arrhenius_activation_energy_eV_at_250_C": {"r²SCAN+rVV10": 0.63, "rev-vdW-DF2": 0.8, "optB88-vdW": 1.0}, "log10_rate_constant_per_second": {"r²SCAN+rVV10": [4.0, 5.4, 6.4], "rev-vdW-DF2": [1.9, 3.7, 5.0], "optB88-vdW": [-0.4, 1.9, 3.4], "spread": [4.4, 3.5, 3.0]}}, "log10_reverse_rate_constant_per_second": {"r²SCAN+rVV10": [2.8, 4.7, 6.0], "rev-vdW-DF2": [3.7, 5.4, 6.6], "optB88-vdW": [3.2, 5.0, 6.3], "spread": [0.9, 0.7, 0.6]}, "log10_chance_that_a_colliding_molecule_reacts_before_it_leaves": {"r²SCAN+rVV10": [-10.2, -9.5, -8.9], "rev-vdW-DF2": [-13.6, -12.2, -11.2], "optB88-vdW": [-13.0, -11.7, -10.8], "spread": [3.4, 2.7, 2.3]}, "log10_rate_per_site_per_second_if_it_were_the_only_reaction": {"r²SCAN+rVV10": [-6.0, -5.3, -4.8], "rev-vdW-DF2": [-9.4, -8.0, -7.1], "optB88-vdW": [-8.8, -7.6, -6.7], "spread": [3.4, 2.7, 2.3]}}, {"equation": "Ru(tmm)(CO)₃ → Ru(tmm)(CO)₂* + CO*"}, {"equation": "Ru(tmm)(CO)₃ → Ru(tmm)(CO)₃*, between the inhibitors"}]}}, "run_times": ["annealing of the layer with the learned potential PET-MAD and D3(BJ), 2 runs (126 to 147 atoms): 424 to 437 s each on 16 vCPUs (AMD EPYC).", "search for the precursor's poses on the layer with the learned potential PET-MAD and D3(BJ), 2 runs (143 to 164 atoms): 568 to 1,143 s each on 16 vCPUs (AMD EPYC).", "search for the precursor's reaction in the layer with the learned potential PET-MAD and D3(BJ), 3 runs (143 to 164 atoms): 1,702 to 3,676 s each on 16 vCPUs (AMD EPYC).", "r²SCAN+rVV10 relaxation of a molecule in the DFT code, with the learned potential PET-MAD choosing the steps (17 atoms): 42 s on 8 vCPUs (AMD EPYC).", "r²SCAN+rVV10 single point of a molecule in the DFT code, with a search for lower electronic states (17 atoms): 45 s on 8 vCPUs (AMD EPYC).", "r²SCAN+rVV10 relaxation, with the learned potential PET-MAD choosing the steps, 13 runs (126 to 164 atoms): 66 to 1,124 s each on 16 vCPUs (AMD EPYC, Intel Xeon).", "anneals by molecular dynamics, and relaxations with a learned potential, and not DFT, 6 runs (143 to 164 atoms): 96 to 212 s each on one shared H100.", "r²SCAN+rVV10 single point, with a search for lower electronic states, 13 runs (126 to 164 atoms): 744 to 2,894 s each on 16 vCPUs (AMD EPYC, Intel Xeon).", "r²SCAN+rVV10 held relaxation, with the learned potential PET-MAD choosing the steps (164 atoms): 598 s on 16 vCPUs (AMD EPYC).", "r²SCAN+rVV10 search for a saddle in the DFT code, with the learned potential PET-MAD choosing the steps, 4 runs (143 to 164 atoms): 542 to 1,770 s each on 16 vCPUs (AMD EPYC, Intel Xeon).", "rev-vdW-DF2 single point, with a search for lower electronic states, 13 runs (126 to 164 atoms): 382 to 1,469 s each on 16 vCPUs (AMD EPYC, Intel Xeon).", "optB88-vdW single point, with a search for lower electronic states, 13 runs (126 to 164 atoms): 400 to 2,075 s each on 16 vCPUs (AMD EPYC, Intel Xeon).", "rev-vdW-DF2 single point of a molecule in the DFT code, with a search for lower electronic states (17 atoms): 36 s on 8 vCPUs (AMD EPYC).", "optB88-vdW single point of a molecule in the DFT code, with a search for lower electronic states (17 atoms): 38 s on 8 vCPUs (AMD EPYC)."]}